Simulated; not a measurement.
{"formula": "K3BSe3", "space_group": "C2/c", "property": "refractive index and optical absorption", "method": {"name": "r²SCAN+rVV10 by independent particles, moved to HSE06's gap, without excitons, local fields, phonons or spin–orbit coupling", "program": "dft", "known_error": "In our tests on 54 crystals with direct gaps over 1.2 eV, it missed the refractive index measured below the gap by 3% on average, while Abbe numbers were about a quarter too high, and absorption near the edge was often only half the measured."}, "notes": ["Local fields, which are strong in a molecule or a molecular ion, would lower the index most along its bonds, and can halve the birefringence.", "The onsets share the error of HSE06's gap. In our tests on 150 semiconductors to which it gave 1 to 4 eV, HSE06 missed the measured gap by 0.3 eV on average, and was up to about 1 eV too narrow in ionic ones.", "Coordinates of k are in the reciprocal axes of the conventional cell.", "The remaining notes are on the crystal's structure and ground state.", "The gap in r²SCAN+rVV10 is typically 20 to 30% too narrow, by our tests."], "structure": {"cell": {"a": 13.111, "b": 7.369, "c": 9.595, "beta": 115.82}, "sites": [["K", "4c", 0.25, 0.25, 0], ["K", "8f", 0.0991, 0.21, 0.5014], ["B", "4e", 0, 0.5779, 0.25], ["Se", "4e", 0, 0.8491, 0.25], ["Se", "8f", 0.1273, 0.4454, 0.2381]], "relaxed_in": "r²SCAN+rVV10", "starting_structure": "a calculated one from the Open Quantum Materials Database"}, "values": {"refractive_index_at_long_wavelengths": 1.94, "electronic_permittivity": 3.75, "refractive_index_at_589_nm": 2.02, "refractive_index_at_589_nm_by_polarisation": {"nearly perpendicular to the ab plane": 1.84, "along b": 2.09, "at 3° from a": 2.11}, "birefringence_at_long_wavelengths": 0.218, "birefringence_at_589_nm": 0.269, "abbe_number": 15, "onset_of_direct_absorption_at_1_per_μm_eV": 3.78, "onset_above_band_gap_eV": 0.63, "onset_of_direct_absorption_at_10_per_μm_eV": 4.1, "direct_absorption_at_589_nm_per_μm": 0, "efficiency_of_an_ideal_solar_cell_0.5_μm_thick_by_direct_absorption_percent": 0.6}, "ground_state": {"method": "r²SCAN+rVV10", "program": "dft", "energy_above_hull_meV_per_atom": 12, "magnetic_order": "none"}, "notes_on_the_results": {"notes": ["Every transition is moved up by 0.63 eV, which makes the least direct gap 3.23 eV, as in HSE06. The band gap in HSE06 is 3.15 eV, and without phonons nothing is absorbed between the two.", "The transition across r²SCAN+rVV10's least direct gap, at a point near k = (0, 0.69, 0), is forbidden or nearly so: its Kane energy 2|p|²/m is under 0.01 eV. The first transition at that point whose mean Kane energy is 1 eV or more lies 0.94 eV higher.", "Direct absorption that is under 1 per μm, but can still matter in a thick piece, begins at the least direct gap of 3.23 eV.", "Some polarisation reaches 1 per μm at 3.75 eV, and at 3.97 eV all of them do, a spread of 0.22 eV. The first polarisation lies along b and the last perpendicular to the ab plane, 90° apart.", "Up to 10 eV, the mean ε₂, smoothed by 0.1 eV, has 5 peaks, of which the lowest in energy and the most prominent are 4.9 at 4.3 eV, 3.7 at 5.6 eV, 3.7 at 6.3 eV and 5.6 at 8.2 eV.", "Sunlight (AM1.5G) offers 1.2 mA/cm² above the band gap of 3.15 eV, of which a film 500 nm thick on a mirror, with no reflection at its front, absorbs 0.2 by direct transitions. With only the radiative loss of a perfect absorber with that gap, a film's efficiency would be 0.6%.", "The remaining notes are on the crystal's structure and ground state.", "The crystal lies 12 meV per atom above another structure of this formula, one built by analogy with a form of K₃BS₃, in space group P2_1/c."]}, "run_times": {"this_property": ["HSE06 single point with band energies (14 atoms, 3×3×3 k-mesh, bands at 7 k-points): 18 s on 16 vCPUs (AMD EPYC).", "r²SCAN+rVV10 single point with independent-particle optics (14 atoms, 48 k-points, 152 bands, k·p interpolation between the k-points): 1.8 min on 4 vCPUs (Intel Xeon).", "r²SCAN+rVV10 single point with independent-particle optics (14 atoms, 48 k-points, 1 k-point for the optics, 31 empty bands): 55 s on 4 vCPUs (Intel Xeon).", "Together these used 16 vCPU-minutes."]}}